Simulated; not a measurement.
{"formula": "Cu2ZnSiSeS3", "space_group": "Cm", "property": "piezoelectric response", "method": {"name": "r²SCAN, from the Berry phases and stresses of strained cells, the Born charges and the vibrations at Γ, at 0 K", "program": "dft", "known_error": "In our tests of r²SCAN on three crystals like wurtzite, d₃₃ was 2 to 20% from the measured one, and a soft crystal's coefficients, or those whose electrons' and atoms' parts largely cancel, can be much further off."}, "notes": ["The coefficients are the independent ones of one domain, in Voigt's notation, with x along a and y in the plane of a and b. e is for a held strain, and d for a free crystal.", "The remaining notes are on the crystal's structure and ground state.", "r²SCAN puts Cu's and Ag's filled d levels too high, so such a compound's gap is typically 0.6 to 1.1 eV too narrow, and can close."], "caution": "Some of these results are doubtful; see the notes after them.", "values": {"largest_longitudinal_e_C_per_m2": 0.13, "largest_longitudinal_d_pC_per_N": 1.2, "largest_shear_d_pC_per_N": 2.2, "size_of_hydrostatic_d_pC_per_N": 0.5, "largest_longitudinal_g_mV_m_per_N": 15.1, "largest_thickness_coupling_k2_percent": 0.1, "largest_shear_thickness_coupling_k2_percent": 0.3, "largest_clamped_film_e31f_C_per_m2": 0.1, "largest_harvesting_figure_GPa": 0.1, "e_C_per_m2": {"e11": 0.0, "e12": -0.02, "e13": -0.02, "e15": 0.1, "e24": -0.08, "e26": -0.01, "e31": 0.08, "e32": -0.03, "e33": 0.07, "e35": 0.0}, "d_pC_per_N": {"d11": 0.2, "d12": -0.1, "d13": -0.2, "d15": 2.2, "d24": -1.5, "d26": -0.3, "d31": 0.4, "d32": -0.8, "d33": 0.9, "d35": 0.1}, "elastic_constants_GPa": {"C11": 146, "C12": 43.1, "C13": 67.7, "C22": 137, "C23": 68.6, "C33": 113, "C44": 50.5, "C55": 48.5, "C66": 23.0, "C15": -0.7, "C25": -0.6, "C35": -0.3, "C46": -0.5}}, "structure": {"cell": {"a": 7.52, "b": 7.457, "c": 6.494, "beta": 125}, "sites": [["Cu", "4b", 0, 0.2341, 0], ["Zn", "2a", 0.4942, 0, 0.4802], ["Si", "2a", 0.9834, 0, 0.4815], ["Se", "2a", 0.3543, 0, 0.7406], ["S", "2a", 0.8759, 0, 0.7255], ["S", "4b", 0.3677, 0.2673, 0.2394]], "relaxed_in": "r²SCAN", "starting_structure": "a calculated one from the Open Quantum Materials Database"}, "ground_state": {"method": "r²SCAN", "program": "dft", "energy_above_hull_meV_per_atom": 10, "magnetic_order": "none"}, "notes_on_the_results": {"notes": ["The longitudinal e is largest in size along (x, y, z) = (−0.73, 0.00, 0.68), at +0.13 C/m². Of that, −0.62 comes from the electrons with the atoms held, and +0.75 from the atoms' shifts.", "A plate's most nearly longitudinal thickness vibration has a coupling k² of up to 0.1%, with the plate's normal along (x, y, z) = (−0.69, 0.00, 0.72). Along it, the static permittivity with the cell held is 9.2, and the stiffness against stretching is 147 GPa. A shear thickness vibration's k² is up to 0.3%, with the normal along (x, y, z) = (−1.00, 0.00, 0.04). Its motion is along (x, y, z) = (0.06, 0.00, 1.00), with an e of 0.10 C/m² in size and a stiffness at zero field of 48.3 GPa. The static permittivity along that normal is 9.8.", "In a film that its substrate holds in the plane, the transverse coefficient e₃₁,f, which is the charge on its faces for a stretch in the plane, is up to 0.10 C/m² in size, with the film's normal along (x, y, z) = (0.00, 0.81, 0.58). With that normal, e₃₁,f is +0.10 C/m² for a stretch along (x, y, z) = (0.16, −0.58, 0.80), against +0.07 for one across that. Of the +0.10, −0.61 comes from the electrons with the atoms held, and +0.71 from the atoms' shifts. The harvesting figure e₃₁,f²/ε is up to 0.1 GPa, with the normal along (x, y, z) = (0.00, 0.81, 0.59), where the film's relative permittivity is 9.5.", "In size, the largest longitudinal d is 1.2 pC/N, along (x, y, z) = (−0.66, 0.00, 0.75). The largest voltage coefficient g of a plate with electrodes on its faces, which is d over the free crystal's permittivity, both along its normal, is 15.1 mV m/N, along (x, y, z) = (−0.63, 0.00, 0.77). The largest shear coefficient of any cut is 2.2 pC/N in size, with the field along (x, y, z) = (−1.00, 0.00, 0.08), and the shear in a plane that contains the field. The hydrostatic coefficient, which is the polarisation that an equal pressure on all sides gives, is 0.5 pC/N in size.", "The electrons' and the atoms' parts largely cancel, so e and the figures that follow from it are rough."]}, "run_times": {"this_property": ["r²SCAN DFPT Γ-point phonons, permittivity and Born charges with their ground state (8 atoms, 147 k-points, further k-points of its own for the field's response): 67 s on 16 vCPUs (AMD EPYC).", "r²SCAN single point with Berry-phase polarisation, 9 runs (8 atoms, 245 k-points): 42 to 66 s each on 4 vCPUs (AMD EPYC), summing to 7.8 min.", "Together these used 49 vCPU-minutes."]}}